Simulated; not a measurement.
{"formula": "C3H7NO5", "space_group": "P2_1/c", "property": "relaxed structure and formation energy", "method": {"name": "r²SCAN+rVV10", "program": "dft", "known_error": "On molecular and organic crystals with hydrogen in our tests, none with a Hubbard U, it put 14 formation energies 0.1 eV per atom below their measured enthalpies, and made volumes 5% too small, on average. Its competing phases and elements may have used any of our builds. Put on one zero, their energies agreed within 0.13 meV per atom in nine of ten, but about one magnetic run in fifty ended in another state."}, "notes": ["The hull is built from a list of measured and predicted phases of these elements, in the same method. Most of those were relaxed by a learned potential and then loosely by DFT, which in a few left the potential's cell as it was.", "The formation energy leaves out zero-point energy, which matters with so much hydrogen, and in our tests those of compounds rich in N–H bonds lay 0.06 to 0.19 eV per atom below their measured enthalpies.", "An organic compound can lie far above the hull and still keep, since its bonds change only over high barriers.", "The groups are judged by their atoms' distances, and leave out bonds to metals.", "A label such as C1 counts that element's sites, in the structure's order.", "The formation energy is relative to graphite, H₂ molecules, O₂ molecules and N₂ molecules.", "The gap in r²SCAN+rVV10 is typically 20 to 30% too narrow, by our tests."], "structure": {"cell": {"a": 4.078, "b": 9.04, "c": 14.17, "beta": 95.92}, "sites": [["C", "4e", -0.012, 0.2078, 0.3547], ["C", "4e", 0.1812, 0.1499, 0.844], ["C", "4e", 0.1992, 0.0689, 0.3428], ["H", "4e", 0.1337, 0.609, 0.0326], ["H", "4e", 0.2042, 0.7056, 0.2057], ["H", "4e", 0.1962, 0.2041, 0.0344], ["H", "4e", 0.2966, 0.1932, 0.1534], ["H", "4e", 0.4649, 0.6144, 0.4201], ["H", "4e", 0.4522, 0.0516, 0.7521], ["H", "4e", 0.5162, 0.1981, 0.5875], ["O", "4e", 0.152, 0.7086, 0.0591], ["O", "4e", 0.2255, 0.5229, 0.9086], ["O", "4e", 0.2205, 0.0578, 0.9072], ["O", "4e", 0.2873, 0.1399, 0.7605], ["O", "4e", 0.3188, 0.0591, 0.2641], ["N", "4e", 0.385, 0.2042, 0.0885]], "relaxed_in": "r²SCAN+rVV10", "before_relaxation": {"source": "a measured one from the Crystallography Open Database", "space_group": "P2_1/c", "cell": {"a": 4.323, "b": 9.073, "c": 14.284, "beta": 91.73}, "sites": [["C", "4e", 0.0035, 0.2041, 0.3534], ["C", "4e", 0.1865, 0.1549, 0.8393], ["C", "4e", 0.208, 0.0668, 0.3426], ["H", "4e", 0.128, 0.615, 0.034], ["H", "4e", 0.143, 0.703, 0.196], ["H", "4e", 0.26, 0.182, 0.039], ["H", "4e", 0.298, 0.196, 0.138], ["H", "4e", 0.47, 0.598, 0.413], ["H", "4e", 0.471, 0.047, 0.745], ["H", "4e", 0.5, 0.214, 0.578], ["O", "4e", 0.1357, 0.7068, 0.0588], ["O", "4e", 0.2313, 0.5207, 0.9082], ["O", "4e", 0.2317, 0.067, 0.9027], ["O", "4e", 0.2835, 0.1403, 0.7552], ["O", "4e", 0.3352, 0.0553, 0.264], ["N", "4e", 0.3897, 0.1966, 0.0837]]}}, "values": {"formation_energy_eV_per_atom": -0.841, "energy_above_hull_meV_per_atom": 92, "cohesive_energy_eV_per_atom": 4.5, "band_gap_eV": 5.27, "gap_is_direct": false, "least_direct_gap_eV": 5.29, "density_g_per_cm3": 1.75, "volume_Å3_per_atom": 8.12, "magnetic_order": "none", "covalent_groups_of_non_metals_per_formula_unit": {"C3H3O5": 1, "NH4": 1}, "dimensions_of_bonding": 1, "is_polar": false, "nearest_neighbours_Å": {"H–O": 0.98, "H–N": 1.03, "C–H": 1.1, "C–O": 1.22}, "neighbours": {"C1": "1 H at 1.10 Å, 1 O at 1.40 Å and 2 C at 1.52 and 1.54 Å", "C2 and C3": "2 O at 1.22 to 1.30 Å (126 to 127° apart) and 1 C at 1.52 to 1.54 Å", "H1": "1 O at 0.98 Å, facing 1 O at 1.99 Å (O–H···O 133°)", "H2": "1 C at 1.10 Å", "H3": "1 N at 1.03 Å, facing 1 O at 2.00 Å (N–H···O 157°)", "H4, H5 and H7": "1 N at 1.03 Å, facing 1 O at 1.85 to 1.98 Å (N–H···O 141 to 177°)", "H6": "2 O at 1.06 and 1.40 Å (176° apart)", "O1 and O4": "1 H at 0.98 to 1.06 Å and 1 C at 1.30 to 1.40 Å", "O2 and O3": "1 C at 1.22 to 1.24 Å", "O5": "1 C at 1.27 Å and 1 H at 1.40 Å", "N": "4 H at 1.03 Å"}, "lowest_mixture_of_other_formulas": [{"formula": "NH4HCO3", "space_group": "Pccn", "share_of_atoms": 0.625, "formation_energy_eV_per_atom": -0.965, "structure_is_from": "the Materials Project"}, {"formula": "H2O", "space_group": "R-3", "share_of_atoms": 0.188, "formation_energy_eV_per_atom": -1.067, "structure_is_from": "the Materials Project"}, {"formula": "CO2", "space_group": "Pa-3", "share_of_atoms": 0.094, "formation_energy_eV_per_atom": -1.384, "structure_is_from": "the Materials Project"}, {"formula": "C", "share_of_atoms": 0.094}], "energy_above_that_mixture_meV_per_atom": 92}, "measured": ["Measured at 295 K: a = 4.323 Å, b = 9.073 Å, c = 14.284 Å and β = 91.73° (Taka et al., Acta Crystallographica C, 1998; COD 2007049). The relaxed volume is 7.2% smaller. In the measured cell, the relaxed fractional coordinates put every atom but H within 0.12 Å of its measured place, and every H within 0.35 Å. A measured place of H is often rough, above all where it was found with X-rays, which hardly see H and put it too near the atom that it is bonded to.", "Measured: volume 8.75 Å³/atom (295 K, diffraction)."], "notes_on_the_results": {"notes": ["DFT reaches this structure both by itself and after a learned potential has taken the relaxation's first steps. No distortion of lower symmetry was looked for, except any that an order of spins or orbitals brings, so the crystal may be unstable against one.", "Its volume ends 7% smaller than in the measured structure from which it began. The calculation leaves out thermal and zero-point expansion.", "The strongest bonds, judged by their lengths, form chains and separate NH₄ groups, and the shortest contact between those is H–O at 1.85 Å. Between atoms other than H it is O–O at 2.76 Å.", "Another structure of this formula, a measured one (COD 2202478) in space group P-1, made of separate C₆H₁₀O₈N₂ and H₂O groups, lies 256 meV per atom above the crystal.", "No moments survive from a start with parallel spins.", "The band gap is indirect, from a point near k = (0.5, 0, −0.33) to a point near k = (0.33, 0, −0.33). At their nearest, the two edges' k-points lie 0.27 Å⁻¹ apart. The least direct gap lies at a point near k = (0.39, 0, −0.38). Here k is in the reciprocal axes of the conventional cell."]}, "run_times": {"relaxation_and_ground_state": ["The learned potential PET-MAD, first guess at the structure, which DFT may not use (64 atoms): 43 s on 4 vCPUs (AMD EPYC).", "r²SCAN+rVV10 single point, 2 runs (64 atoms, spin-polarised): 12 s (20 k-points) and 13 s (16 k-points) on 16 vCPUs (AMD EPYC).", "r²SCAN+rVV10 relaxation, 4 runs (64 atoms): from 8 s (16 k-points, 2 steps) to 28 s (20 k-points, 14 steps) on 16 vCPUs (AMD EPYC), summing to 77 s.", "r²SCAN+rVV10 single point with band energies, 3 runs (64 atoms, 20 k-points): from 17 s (bands at 30 k-points) to 23 s (bands at 44 k-points) on 16 vCPUs (AMD EPYC), summing to 63 s.", "Together these used 47 vCPU-minutes."]}}